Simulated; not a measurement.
{"formula": "Ta5Al", "space_group": "Cmmm", "property": "Bader charges", "method": {"name": "r²SCAN, with Bader's analysis of the density", "program": "our DFT code", "known_error": "In our tests on over 100 crystals, our DFT code's and VASP's mean charges of an element differed by 0.01 e in the median, and by about 0.3 e at most, in perchlorates, where our DFT code's match a calculation with all the electrons."}, "notes": ["Sites are numbered by element in the order of the structure's list, and are given only where an element's atoms differ by 0.05 e or more.", "A Bader charge is not an oxidation state: in a salt it's usually smaller, and in an alloy it also counts how the atoms share the space.", "Our own script averages the atoms' charges, and gives any maximum of the density on a bond between two like atoms of a non-metal or metalloid to those atoms.", "Electrons between the atoms, as in an electride, count as an atom's unless the density has a maximum there.", "The values leave out spin–orbit coupling."], "values": {"mean_charges_e": {"Ta": -0.01, "Al": 0.04}, "charges_of_unlike_sites_e": {"Ta1": -0.09, "Ta2": 0.05, "Ta3": -0.02}, "mean_basin_volumes_Å3": {"Ta": 18.3, "Al": 14.4}}, "structure": {"cell": {"a": 4.52, "b": 13.63, "c": 3.437}, "sites": [["Ta", "2a", 0, 0, 0], ["Ta", "4i", 0, 0.3311, 0], ["Ta", "4j", 0, 0.1611, 0.5], ["Al", "2c", 0.5, 0, 0.5]], "relaxed_in": "r²SCAN", "starting_structure": "a calculated one from the Alexandria database"}, "ground_state": {"method": "r²SCAN", "program": "our DFT code", "energy_above_hull_meV_per_atom": 72, "magnetic_order": "none"}, "run_times": {"this_property": ["Our DFT code, r²SCAN single point with Bader charges (6 atoms, 864 k-points): 46 s on 4 vCPUs (AMD EPYC)."]}}